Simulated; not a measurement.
{"formula": "Ba2SrCa", "space_group": "Cmmm", "property": "plasma frequency and Fermi velocity", "method": {"name": "r²SCAN", "program": "The DFT code and BoltzTraP2 26.3.1", "known_error": "In our tests on 28 metals, its plasma frequencies missed the measured ones by 13% in the median and were mostly too high, most of all in the magnets Fe and FeSn, at 1.7 and 2.6 times the measured."}, "notes": ["BoltzTraP2 interpolated the bands from 676 irreducible k-points. The sums over the Fermi surface are at 300 K, without spin–orbit coupling. The plasma frequency is Drude's, unscreened. All electrons are taken to have one mean free path λ, which isn't calculated. Correlations that make electrons heavier are left out.", "These are the figures of the magnetic order that is given, and can change much with that order."], "caution": "The crystal's structure or ground state is in some doubt; see the notes after the results.", "values": {"plasma_frequency_eV": 1.95, "rms_fermi_velocity_1e5_m_per_s": 3.21, "resistivity_times_mean_free_path_1e-16_ohm_m2": 44.1, "lowest_plasma_frequency_eV": 0.61, "highest_plasma_frequency_eV": 2.47, "resistivity_times_mean_free_path_along_best_axis_1e-16_ohm_m2": 27.3, "resistivity_times_mean_free_path_along_worst_axis_1e-16_ohm_m2": 402}, "structure": {"cell": {"a": 5.2, "b": 6.537, "c": 13.479}, "sites": [["Ba", "4k", 0, 0, 0.2595], ["Sr", "2b", 0.5, 0, 0], ["Ca", "2c", 0.5, 0, 0.5]], "relaxed_in": "r²SCAN", "starting_structure": "a calculated one from the Alexandria database"}, "ground_state": {"method": "r²SCAN", "program": "dft", "energy_above_hull_meV_per_atom": 25, "magnetic_order": "antiferromagnetic"}, "notes_on_the_results": {"notes": ["The plasma frequency is 2.47 eV along b, 2.24 along a and 0.61 along c, with a root mean square of 1.95. On their own k-mesh, these sums have 0.81 states per eV and atom at the Fermi level.", "The resistivity times λ is 27.3 × 10⁻¹⁶ Ω m² along b, 34.5 along a and 402 along c, with a harmonic mean of 44.1.", "The remaining notes are on the crystal's structure and ground state.", "Only some starts reach its moments, and DFT often gives such a metal moments that the real one lacks, so this one's may not be real."]}, "run_times": {"this_property": ["r²SCAN single point with band energies, 7 runs (8 atoms, 200 k-points, spin-polarised): from 54 s to 94 s (both of those: bands at 320 k-points) on 16 vCPUs, summing to 8.1 min.", "BoltzTraP2, band interpolation and Boltzmann transport, 4 runs (8 atoms, 22 bands): from 3 s (50 irreducible k-points) to 11 s (676 irreducible k-points) on 4 vCPUs (AMD EPYC), summing to 21 s.", "Together these used 2.2 vCPU-hours."]}}